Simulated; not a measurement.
{"formula": "LiIO3", "space_group": "Pna2_1", "property": "Pockels effect", "method": {"name": "r²SCAN perturbation theory for χ⁽²⁾, the Raman tensors, the Born charges and the vibrations at Γ, in a clamped cell at 0 K and at low optical frequency", "program": "The DFT code, with our own scripts for combining those by Veithen, Gonze and Ghosez's formula", "known_error": "In our tests on ten bulk crystals with gaps over 1.5 eV in r²SCAN, a main entry was typically 16% from the measured one and 0.6 to 1.3 times it, but three or four times off against films of AlN and GaN, and other entries were rougher."}, "notes": ["r is in Voigt's notation, with x, y and z along a, b and c. Symmetry gives the entries that aren't listed, and all change sign in the inverted crystal.", "Each largest value is over all polarisations of the light and directions of the field. The field's sense, which isn't given, is the one that makes r positive, and its parts' signs follow that.", "A field E changes the refractive index n by −n³rE/2.", "A direction in square brackets is a lattice vector's.", "The values leave out spin–orbit coupling.", "The remaining notes are on the crystal's structure and ground state.", "The gap in r²SCAN is typically 20 to 30% too narrow, by our tests."], "structure": {"cell": {"a": 9.383, "b": 5.813, "c": 5.224}, "sites": [["Li", "4a", 0.0182, 0.0813, 0], ["I", "4a", 0.1808, 0.5727, 0.0411], ["O", "4a", 0.0763, 0.3515, 0.1978], ["O", "4a", 0.1225, 0.8249, 0.2139], ["O", "4a", 0.1522, 0.0274, 0.7043]], "relaxed_in": "r²SCAN", "starting_structure": "a calculated one from the Materials Project"}, "values": {"largest_r_pm_per_V": 6.62, "largest_n3r_pm_per_V": 35.9, "largest_n3r_over_the_permittivity_along_the_field_pm_per_V": 6.69, "of_the_largest_r": {"light_polarised": "at θ = 39° from z and φ = 90° from x", "field": "at θ = 36° from z and φ = 90° from x", "electrons_part_pm_per_V": 2.53, "ions_part_pm_per_V": 4.09, "clamped_permittivity_along_the_field": 5.65, "vibrations_that_give_most": [{"frequency_cm-1": 395, "part_pm_per_V": 0.8, "kinetic_energy": "52% on Li and 44% on O"}, {"frequency_cm-1": 329, "part_pm_per_V": 0.78, "kinetic_energy": "79% on O and 16% on Li"}]}, "of_the_largest_n3r": {"light_polarised": "along [011]", "field": "at θ = 37° from z and φ = 90° from x", "refractive_index": 1.767, "r_pm_per_V": 6.51, "electrons_part_pm_per_V": 2.51, "ions_part_pm_per_V": 4.0, "vibrations_that_give_most": [{"frequency_cm-1": 329, "part_pm_per_V": 0.81, "kinetic_energy": "79% on O and 16% on Li"}, {"frequency_cm-1": 395, "part_pm_per_V": 0.72, "kinetic_energy": "52% on Li and 44% on O"}]}, "of_the_largest_n3r_over_the_permittivity": {"light_polarised": "along [011]", "field": "at θ = 21° from z and φ = 90° from x", "refractive_index": 1.767, "r_pm_per_V": 6.25, "electrons_part_pm_per_V": 2.3, "ions_part_pm_per_V": 3.95, "clamped_permittivity_along_the_field": 5.16, "vibrations_that_give_most": [{"frequency_cm-1": 395, "part_pm_per_V": 0.85, "kinetic_energy": "52% on Li and 44% on O"}, {"frequency_cm-1": 820, "part_pm_per_V": 0.63, "kinetic_energy": "92% on O"}]}, "r_pm_per_V": {"r33": 5.8, "r51": 4.7, "r23": 4.68, "r42": 3.97, "r13": 2.47}, "electrons_parts_pm_per_V": {"r33": 1.93, "r51": 2.31, "r23": 1.6, "r42": 1.86, "r13": 2.03}, "ions_parts_pm_per_V": {"r33": 3.88, "r51": 2.39, "r23": 3.07, "r42": 2.11, "r13": 0.44}, "refractive_indices_for_light_polarised": {"along a": 1.811, "along b": 1.83, "along c": 1.698}}, "measured": ["Measured on LiIO3 (P63): refractive index 1.8517 (at 1064.2 nm, in the basal plane).", "Measured on LiIO3 (P63): refractive index 1.74 (single crystal, at 589.6 nm, along c, 288 to 291 K).", "Measured on LiIO3 (P63): refractive index 1.794 (single crystal, at 5000 nm, in the basal plane).", "Measured on LiIO3 (P63): refractive index 1.719 (at 1060 nm, along c).", "Measured on LiIO3 (P63): refractive index 1.901 (at 530 nm, in the basal plane)."], "ground_state": {"method": "r²SCAN", "program": "dft", "energy_above_hull_meV_per_atom": 0, "magnetic_order": "none"}, "notes_on_the_results": {"notes": ["The electrons' response keeps r²SCAN's own gap, which is about 4.3 eV on its k-mesh, though a mesh can miss the band edges. The cell is clamped, as above its acoustic resonances, so the part that a piezoelectric strain adds is left out."]}, "run_times": {"this_property": ["r²SCAN DFPT Raman tensors and χ⁽²⁾ with their ground state (20 atoms, 18 k-points, 48-point k-mesh for the density and further k-points of its own for the field's response): 1.7 min on 16 vCPUs (Intel Xeon).", "r²SCAN DFPT Γ-point phonons, permittivity and Born charges with their ground state (20 atoms, 36 k-points, further k-points of its own for the field's response): 62 s on 16 vCPUs (Intel Xeon).", "Together these used 44 vCPU-minutes."]}}